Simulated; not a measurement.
{"formula": "Sr3Al2WO9", "space_group": "P-3m1", "property": "refractive index and optical absorption", "method": {"name": "r²SCAN by independent particles, moved to HSE06's gap, without excitons, local fields, phonons or spin–orbit coupling", "program": "dft", "known_error": "In our tests on 54 crystals with direct gaps over 1.2 eV, it missed the refractive index measured below the gap by 3% on average, while Abbe numbers were about a quarter too high, and absorption near the edge was often only half the measured."}, "notes": ["If p, d or f levels of W form a band edge, spin–orbit coupling mixes them, which can brighten a weak or forbidden transition, though not one that parity forbids, and can shrink the spread between polarisations.", "The onsets share the error of HSE06's gap. In our tests on 25 oxides of early transition metals to which it gave 2 to 4 eV, HSE06 missed the measured gap, mostly an edge of absorption, by 0.4 eV on average, and was usually too wide.", "The remaining notes are on the crystal's structure and ground state.", "The gap in r²SCAN is typically 20 to 30% too narrow, by our tests.", "With spin–orbit coupling a gap in r²SCAN is usually too narrow, so it needn't be nearer the real one than the gap without."], "caution": "Some of these results are doubtful; see the notes after them.", "structure": {"cell": {"a": 5.427, "c": 6.683}, "sites": [["Sr", "1a", 0, 0, 0], ["Sr", "2d", "1/3", "2/3", 0.3144], ["Al", "2d", "1/3", "2/3", 0.8522], ["W", "1b", 0, 0, 0.5], ["O", "3e", 0.5, 0, 0], ["O", "6i", 0.1669, 0.8331, 0.6651]], "relaxed_in": "r²SCAN", "starting_structure": "a calculated one from the Alexandria database"}, "values": {"refractive_index_at_long_wavelengths": 2.04, "electronic_permittivity": 4.15, "refractive_index_at_589_nm": 2.09, "refractive_index_at_589_nm_by_polarisation": {"across c": 2.09, "along c": 2.1}, "birefringence_at_long_wavelengths": 0.015, "birefringence_at_589_nm": 0.017, "abbe_number": 25, "onset_of_direct_absorption_at_1_per_μm_eV": 3.8, "onset_above_band_gap_eV": 0.3, "onset_of_direct_absorption_at_10_per_μm_eV": 4.76, "direct_absorption_at_589_nm_per_μm": 0, "efficiency_of_an_ideal_solar_cell_0.5_μm_thick_by_direct_absorption_percent": 0.3}, "ground_state": {"method": "r²SCAN", "program": "dft", "energy_above_hull_meV_per_atom": 0, "magnetic_order": "none"}, "notes_on_the_results": {"notes": ["Every transition is moved up by 1.03 eV, which makes the least direct gap 3.58 eV, as in HSE06. The band gap in HSE06 is 3.50 eV, and without phonons nothing is absorbed between the two.", "The transition across r²SCAN's least direct gap, at Γ, is forbidden or nearly so: its Kane energy 2|p|²/m is under 0.01 eV. The first transition at that point whose mean Kane energy is 1 eV or more lies 1.42 eV higher.", "Some polarisation reaches 1 per μm at 3.77 eV, and at 3.94 eV all of them do, a spread of 0.16 eV. By axis, it is first reached at 3.77 eV across c and 3.94 eV along c.", "Up to 11 eV, the mean ε₂, smoothed, has peaks of 0.44 at 3.9 eV, 7.6 at 5.4 eV and 2.7 at 6.9 eV.", "Spin–orbit coupling, which is left out, narrows the least direct gap by 0.10 eV, and may move the onsets by as much."]}, "run_times": {"this_property": ["HSE06 single point (15 atoms, 72 k-points): 31 s on 16 vCPUs (AMD EPYC).", "r²SCAN single point with independent-particle optics, 2 runs (15 atoms, 5×5×5 k-mesh): 11 s (1 k-point for the optics, 43 empty bands) and 6.5 min (60 empty bands) on 4 vCPUs (AMD EPYC).", "Together these used 35 vCPU-minutes."]}}